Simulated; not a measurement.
{"formula": "NiRhCu2", "space_group": "P4mm", "property": "relaxed structure and formation energy", "method": {"name": "r²SCAN", "program": "dft", "known_error": "On magnetic metals in our tests, it missed measured formation enthalpies by 0.08 eV per atom and volumes by 2% on average. Its competing phases and elements may have used any of our builds. Put on one zero, their energies agreed within 0.13 meV per atom in nine of ten, but about one magnetic run in fifty ended in another state."}, "notes": ["A learned potential took the relaxation's first steps, and DFT finished it. No distortion of lower symmetry was looked for, except any that an order of spins or orbitals brings, so the crystal may be unstable against one.", "The hull is built from a list of measured and predicted phases of these elements, in the same method. Most of those were relaxed by a learned potential and then loosely by DFT, which in a few left the potential's cell as it was.", "In our tests the cohesive energies of 22 transition metals missed by 0.4 eV per atom on average, and a compound carries its elements' errors in proportion.", "The states at the Fermi level are averaged over about 0.1 eV.", "A label such as Cu1 counts that element's sites, in the structure's order.", "The formation energy is relative to ferromagnetic fcc Ni, fcc Rh and fcc Cu.", "Our list of phases has no other structure of this formula, so none was compared.", "The calculation leaves out spin–orbit coupling, which is strong on Rh, and can change or remove the moments, and with them the order and any gap.", "r²SCAN can give a metal moments that are too large, or that the real one lacks, and can choose the wrong order."], "caution": "Some of these results are doubtful; see the notes after them.", "values": {"formation_energy_eV_per_atom": 0.039, "energy_above_hull_meV_per_atom": 40, "cohesive_energy_eV_per_atom": 4.43, "band_gap_eV": 0.0, "states_at_fermi_level_per_eV_per_atom": 0.59, "unenhanced_sommerfeld_coefficient_mJ_per_K2_per_mol_of_atoms": 1.38, "density_g_per_cm3": 10.04, "volume_Å3_per_atom": 11.94, "magnetic_order": "ferromagnetic", "kind_of_order_is_decided_in_this_method": false, "net_moment_μB_per_formula_unit": 1.51, "dimensions_of_bonding": 3, "is_polar": true, "nearest_neighbours_Å": {"Ni–Cu": 2.49, "Cu–Cu": 2.5, "Ni–Rh": 2.53}, "neighbours": {"Ni": "4 Cu at 2.49 Å, 4 Rh at 2.53 Å and 4 Ni at 2.63 Å [cuboctahedron]", "Rh": "4 Ni at 2.53 Å, 4 Rh at 2.63 Å and 4 Cu at 2.63 Å [cuboctahedron]", "Cu1": "8 Cu (4 at 2.50 and 4 at 2.63 Å) and 4 Rh at 2.63 Å [cuboctahedron]", "Cu2": "4 Ni at 2.49 Å and 8 Cu (4 at 2.50 and 4 at 2.63 Å) [cuboctahedron]"}, "lowest_mixture_of_other_formulas": [{"formula": "Cu", "share_of_atoms": 0.5}, {"formula": "Ni4Rh", "space_group": "I4/m", "share_of_atoms": 0.312, "formation_energy_eV_per_atom": -0.002, "structure_is_from": "Alexandria"}, {"formula": "Rh", "share_of_atoms": 0.188}], "energy_above_that_mixture_meV_per_atom": 40}, "structure": {"cell": {"a": 2.627, "c": 6.922}, "sites": [["Ni", "1a", 0, 0, 0], ["Rh", "1b", 0.5, 0.5, 0.2486], ["Cu", "1a", 0, 0, 0.5186], ["Cu", "1b", 0.5, 0.5, 0.7602]], "relaxed_in": "r²SCAN", "before_relaxation": {"source": "a calculated one from the Alexandria database", "space_group": "P4mm", "cell": {"a": 2.645, "c": 7.077}, "sites": [["Ni", "1a", 0, 0, 0], ["Rh", "1b", 0.5, 0.5, 0.2484], ["Cu", "1a", 0, 0, 0.5169], ["Cu", "1b", 0.5, 0.5, 0.7606]]}}, "notes_on_the_results": {"notes": ["The magnetic order is undecided, since the lowest states are too close to rank with confidence."]}, "run_times": {"relaxation_and_ground_state": ["The learned potential PET-OMat, first guess at the structure, which DFT may not use (4 atoms): 9 s on 4 vCPUs (AMD EPYC).", "r²SCAN single point, 10 runs: from 8 s (4 atoms, 968 k-points, light settings) to 59 s (16 atoms, 256 k-points, spin-polarised, light settings) on 4 vCPUs (AMD EPYC), summing to 3.8 min.", "r²SCAN single point, 3 runs (spin-polarised): from 17 s (8 atoms, 512 k-points, light settings) to 47 s (16 atoms, 1,176 k-points) on 16 vCPUs (AMD EPYC), summing to 1.7 min.", "r²SCAN relaxation (4 atoms, 768 k-points, spin-polarised, 5 steps): 26 s on 4 vCPUs (AMD EPYC).", "r²SCAN relaxation, 3 runs (spin-polarised, 5 steps): from 28 s (4 atoms, 4,704 k-points) to 73 s (16 atoms, 1,176 k-points) on 16 vCPUs (AMD EPYC), summing to 2.2 min.", "r²SCAN single point, 2 runs (8 atoms, spin-polarised, light settings): 5.9 min (512 k-points) and 11 min (486 k-points) on 4 vCPUs (AMD EPYC).", "r²SCAN single point, 2 runs (spin-polarised, light settings): 41 s (8 atoms, 486 k-points) and 2.2 min (16 atoms, 256 k-points) on 16 vCPUs (AMD EPYC).", "r²SCAN single point with band energies (4 atoms, 4,704 k-points, bands at 403 k-points, spin-polarised): 25 s on 16 vCPUs (AMD EPYC).", "Together these used 3.3 vCPU-hours."]}}